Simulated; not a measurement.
{"formula": "C18H12", "space_group": "C2/c", "property": "orbital make-up of the electronic states", "method": {"name": "r²SCAN+rVV10, with Löwdin's projections of the states", "program": "our DFT code", "known_error": "In our tests on 61 crystals, our DFT code and VASP agreed within 0.05 eV on a centre and 1 point on a share nine times in ten, but another choice of orbitals often changes a share by 10 to 60% of itself, and typically moves a centre by 0.1 eV, or by 0.3 for an early metal's d and 0.7 for a metal's p."}, "notes": ["Our DFT code projects the states on free atoms' orbitals, made orthogonal by Löwdin's method, and our own script averages over energy, so counts and shares are approximate.", "A shell's centre is the mean energy of the middle 80% of its filled states, over all its element's atoms, and its marks are the means around their 10% and 90% points. Its count includes its share of the bonds, so a formally empty shell has one too.", "Energies are from the valence-band top, and states are counted down to −12 eV, or −17 for C 2p. A shell may have gaps between its marks, so its centre is a mean and needn't be a level. Weight in a distant band can pull a mark far out, and the centre too.", "The shares of the highest filled and the lowest empty state are means over any states that are degenerate with them. Those within 0.3 eV can differ, since a flatter band nearby can outweigh that state.", "The rest of the states lies in shells that aren't named, such as most elements' outer s, or in no orbital, as between the atoms.", "The remaining notes are on the crystal's structure and ground state.", "In a crystal of molecules, the gap in r²SCAN+rVV10 was typically 35 to 45% narrower than by G₀W₀ in our tests."], "values": {"filled_shells": {"C 2p": {"electrons_per_atom": 3.1, "centre_eV": -5.57, "lower_mark_eV": -12.0, "upper_mark_eV": -1.5}, "H 1s": {"electrons_per_atom": 0.7, "centre_eV": -6.16, "lower_mark_eV": -10.2, "upper_mark_eV": -3.3}}, "shares_within_0.3_eV_of_the_valence_band_top_percent": {"C 2p": 99, "the rest": 1}, "shares_within_0.3_eV_of_the_conduction_band_bottom_percent": {"C 2p": 96, "the rest": 3}, "shares_of_the_highest_filled_state_percent": {"C 2p": 99, "the rest": 1}, "shares_of_the_lowest_empty_state_percent": {"C 2p": 97, "the rest": 3}}, "structure": {"cell": {"a": 22.443, "b": 6.071, "c": 8.125, "beta": 97.29}, "sites": [["C", "8f", 0.0502, 0.1893, 0.0891], ["C", "8f", 0.0769, 0.3573, 0.0118], ["C", "8f", 0.0846, 0.0078, 0.1518], ["C", "8f", 0.1386, 0.3494, 0.9941], ["C", "8f", 0.145, -0.0038, 0.136], ["C", "8f", 0.1661, 0.4772, 0.4144], ["C", "8f", 0.1738, 0.1656, 0.0569], ["C", "8f", 0.2258, 0.4822, 0.399], ["C", "8f", 0.237, 0.1611, 0.0391], ["H", "8f", 0.0026, 0.1945, 0.101], ["H", "8f", 0.0511, 0.4989, 0.9619], ["H", "8f", 0.0638, 0.1245, 0.7138], ["H", "8f", 0.1388, 0.3387, 0.3662], ["H", "8f", 0.17, 0.1464, 0.6858], ["H", "8f", 0.2451, 0.346, 0.3382]], "relaxed_in": "r²SCAN+rVV10", "starting_structure": "a measured one from the Crystallography Open Database"}, "ground_state": {"method": "r²SCAN+rVV10", "program": "our DFT code", "energy_above_hull_meV_per_atom": 136, "magnetic_order": "none"}, "run_times": {"this_property": ["Our DFT code, r²SCAN+rVV10 single point with density of states (60 atoms, 75 k-points, 700-point k-mesh for the density of states): 69 s on 16 vCPUs (AMD EPYC)."]}}